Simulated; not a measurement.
{"formula": "La3ScTe4", "space_group": "Cmmm", "property": "orbital make-up of the electronic states", "method": {"name": "r²SCAN+rVV10, with Löwdin's projections of the states", "program": "our DFT code", "known_error": "In our tests on 61 crystals, our DFT code and VASP agreed within 0.05 eV on a centre and 1 point on a share nine times in ten, but another choice of orbitals often changes a share by 10 to 60% of itself, and typically moves a centre by 0.1 eV, or by 0.3 for an early metal's d and 0.7 for a metal's p."}, "notes": ["Our DFT code projects the states on free atoms' orbitals, made orthogonal by Löwdin's method, and our own script averages over energy, so counts and shares are approximate.", "A shell's centre is the mean energy of the middle 80% of its filled states, over all its element's atoms, and its marks are the means around their 10% and 90% points. Its count includes its share of the bonds, so a formally empty shell has one too.", "Energies are from the Fermi level, and states are counted down to −12 eV, or −17 for La 5d, Sc 3d, Te 5s and Te 5p. A shell may have gaps between its marks, so its centre is a mean and needn't be a level. Weight in a distant band can pull a mark far out, and the centre too.", "Densities of states are of both spins, and are converged to about 5%, except beside narrow peaks and in dips. Those at the Fermi level are averaged over about 0.1 eV, so beside a steep edge they take in its tail.", "The rest of the states lies in shells that aren't named, such as most elements' outer s, or in no orbital, as between the atoms. Most metals' empty p shells aren't projected on, so their neighbours' counts and shares take in part of that weight.", "The d shells of La and Sc are wide enough to take in part of the neighbours' states, so their weight in the filled states and at the Fermi level can be too high.", "The f shell of La is empty in the free atom, so its count is mixed in from other states, and its weight in the filled states and at the Fermi level depends much on the projection.", "These states are calculated without spin–orbit coupling, which would split Te 5p."], "structure": {"cell": {"a": 8.985, "b": 12.658, "c": 4.452}, "sites": [["La", "2a", 0, 0, 0], ["La", "4f", 0.25, 0.25, 0.5], ["Sc", "2b", 0.5, 0, 0], ["Te", "4h", 0.2712, 0, 0.5], ["Te", "4i", 0, 0.261, 0]], "relaxed_in": "r²SCAN+rVV10", "starting_structure": "a calculated one from the Alexandria database"}, "values": {"filled_shells": {"La 5d": {"electrons_per_atom": 2.3, "centre_eV": null, "lower_mark_eV": null, "upper_mark_eV": -0.3}, "La 4f": {"electrons_per_atom": 0.2, "centre_eV": -1.96, "lower_mark_eV": -4.3, "upper_mark_eV": -0.1}, "Sc 3d": {"electrons_per_atom": 1.9, "centre_eV": -2.46, "lower_mark_eV": -6.3, "upper_mark_eV": -0.1}, "Te 5s": {"electrons_per_atom": 1.6, "centre_eV": -12.37, "lower_mark_eV": -12.7, "upper_mark_eV": -12.1}, "Te 5p": {"electrons_per_atom": 4.4, "centre_eV": -4.11, "lower_mark_eV": -5.2, "upper_mark_eV": -3.2}}, "states_at_the_fermi_level_per_eV_per_atom": 0.71, "mean_states_per_eV_per_atom_in_ranges_from_the_fermi_level": {"−1.5 to 0 eV": 0.33, "−0.3 to 0 eV": 0.59, "0 to 0.3 eV": 0.84, "0 to 1.5 eV": 2.41}, "shares_at_the_fermi_level_percent": {"La 5d": 49, "Sc 3d": 27, "La 4f": 12, "Te 5p": 5, "the rest": 7}, "states_at_the_fermi_level_per_eV_per_atom_of_its_element": {"La 5d": 0.92, "La 4f": 0.23, "Sc 3d": 1.5, "Te 5s": 0.005, "Te 5p": 0.073}}, "ground_state": {"method": "r²SCAN+rVV10", "program": "our DFT code", "energy_above_hull_meV_per_atom": 56, "magnetic_order": "none"}, "notes_on_the_results": {"notes": ["Part of La 5d lies far down, among the s bands, which pull its lower mark down to −8.8 eV, and can pull its centre too, which comes out at −3.10 eV, so neither is given as a value.", "Within 1.5 eV of the Fermi level the density of states, per eV and atom and averaged over about 0.1 eV, is highest (6.01) at +1.30 eV. Within 1.5 eV of the Fermi level it is lowest (0.060) at the lower end of that range."]}, "run_times": {"this_property": ["Our DFT code, r²SCAN+rVV10 single point with density of states (8 atoms, 200 k-points, 1,215-point k-mesh for the density of states): 34 s on 16 vCPUs (AMD EPYC)."]}}